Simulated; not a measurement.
{"formula": "LaAlO3", "space_group": "R-3c", "property": "self-trapping of a carrier as a small polaron", "of": {"carrier": "electron"}, "method": {"name": "r²SCAN supercell at one k-point, searched from several distortions in PBEsol, with the carrier's self-interaction avoided by taking its energy from an orbital of the distorted, neutral cell and its forces from a run with a twentieth of it, and corrected for the cell's size", "program": "VASP 6.6.1, with our DFT code for the permittivities, and pydefect 0.10.1 for the correction", "known_error": "In 34 cases in oxides and halides, of which only three were free holes, it agreed with measurement on whether a carrier traps itself."}, "notes": ["The remaining notes are on the crystal's structure and ground state.", "The gap in r²SCAN is typically 20 to 30% too narrow, by our tests."], "caution": "Some of these results are doubtful; see the notes after them.", "structure": {"cell": {"a": 5.368, "c": 13.11}, "sites": [["La", "6a", 0, 0, 0.25], ["Al", "6b", 0, 0, 0], ["O", "18e", 0.4704, 0, 0.25]], "relaxed_in": "r²SCAN", "starting_structure": "a measured one from the Crystallography Open Database"}, "values": {"trapping_energy_eV": 0.0}, "ground_state": {"method": "r²SCAN", "program": "our DFT code", "energy_above_hull_meV_per_atom": 0, "magnetic_order": "none"}, "notes_on_the_results": {"notes": ["The supercell has 80 atoms, and its images lie 10.7 Å apart. In that cell, at one mean-value k-point, away from Γ, VASP relaxed two starting distortions with PBEsol, and then with r²SCAN the lowest that stayed localised and the likeliest that didn't. In r²SCAN, at that k-point, the undistorted cell's lowest empty orbital is 92% on La and 8% on O, counting only what lies within spheres about the atoms, which would miss much of it if it is s-like.", "No self-trapped electron was found. Held on a pair of La that were 3.79 Å apart, it costs 0.09 eV more than a free electron at the conduction-band bottom, and is on the verge of spreading out. So the trapping energy is given as 0, though that cost is within this method's error. A large polaron, wider than the cell, isn't ruled out.", "A starting distortion around a single atom was calculated for La, and for no other element. Much of the conduction-band bottom lies on La, whose 4f levels r²SCAN puts too low, so the result is less certain than usual."]}, "run_times": {"this_property": ["Our DFT code, r²SCAN single point (10 atoms, 108 k-points): 4 s on 4 vCPUs (AMD EPYC).", "Our DFT code, r²SCAN DFPT Γ-point phonons, permittivity and Born charges with their ground state (10 atoms, 108 k-points, further k-points of its own for the field's response): 20 s on 16 vCPUs (Intel Xeon).", "pydefect, finite-size charge corrections, 5 runs: 3 s each on 4 vCPUs, summing to 15 s."]}}